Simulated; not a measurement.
{"formula": "Cs2AgHgF6", "space_group": "I4/mmm", "property": "a calculation that gave no result", "of": {"calculation": "magnetocrystalline anisotropy", "settings": {"functional": "r2SCAN", "self-consistent": false}}, "method": {"name": "magnetocrystalline anisotropy, for the crystal as relaxed in r²SCAN", "program": "dft"}, "notes": ["The remaining notes are on the crystal's structure and ground state.", "r²SCAN can choose the wrong magnetic order, or give one to a crystal that really has none."], "caution": "The crystal's structure or ground state is in some doubt; see the notes after the results.", "structure": {"cell": {"a": 6.392, "c": 9.265}, "sites": [["Cs", "4d", 0, 0.5, 0.25], ["Ag", "2a", 0, 0, 0], ["Hg", "2b", 0, 0, 0.5], ["F", "4e", 0, 0, 0.273], ["F", "8h", 0.2331, 0.2331, 0]], "relaxed_in": "r²SCAN", "starting_structure": "a calculated one from the Alexandria database"}, "ground_state": {"method": "r²SCAN", "program": "dft", "energy_above_hull_meV_per_atom": 4, "magnetic_order": "antiferromagnetic"}, "notes_on_the_results": {"notes": ["The anisotropy is not settled, since second variation couldn't be solved, and self-consistent runs alone aren't made for an order of so low a symmetry. The finest k-mesh has 50 points, with a smearing of 0.05 eV.", "The remaining notes are on the crystal's structure and ground state.", "Without a U, the gap in r²SCAN of a compound with moments on an open d shell can be several times too narrow."]}, "run_times": {"this_calculation": ["r²SCAN single point with force-theorem magnetic anisotropy, stopped by an error (20 atoms, 50 k-points, spin-polarised): 60 s on 16 vCPUs (Intel Xeon).", "r²SCAN single point (20 atoms, 50 k-points, spin-polarised): 28 s on 16 vCPUs (Intel Xeon).", "pymatgen, Ewald sums of magnetic dipoles: 1 s on 4 vCPUs (AMD EPYC).", "Together these used 24 vCPU-minutes."]}}